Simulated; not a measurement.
{"material": "amorphous SiO₂/largely crystalline HfO₂ with an oxide layer of 75% Ta and 25% Li", "family": "dipole layers between amorphous silica and largely crystalline hafnia", "design": {"dopant": "Li", "codopant": "Ta", "share": 75}, "added_cations_1e14_per_cm2": {"Li": 1.81, "Ta": 5.44}, "method": "Learned potentials made this structure. NEP89 quenched the two films, and PET-MAD relaxed them, and then, with every mass set to 25 u, melted the middle of the stack at 5000 K, held it at 3200 K for 4.5 ps, cooled it to 1400 K in 9 ps and then to 100 K, and relaxed it. r²SCAN at 500 eV (PAW, Γ point, dipole correction) then relaxed it for up to 12 steps, towards 0.12 eV/Å. Atoms tagged 0 stayed where the potentials put them, and those tagged 2 moved as one body. The undoped stacks' and crystalline oxides' values were calculated beforehand in the DFT code, with the same PAW files. A threshold shift is the vacuum step of a blank, which is the same stack with a layer of HfO₂, less this stack's.", "check_against_measurements": "This method missed its check: for six elements, differences between mean shifts were 0.32 V off, where 0.25 was allowed and predicting no change gives 0.44. That supports a large change's direction, and not its size. The other quantities are unchecked. No measured shift was compared for Li.", "limits": "There is no silicon channel, gate metal or fixed charge, and the layer was put at the interface by hand. The potentials have no explicit long-range electrostatics. PET-MAD's energies favour large dipoles more than r²SCAN's do, so it probably exaggerates differences between layers. The slab's free faces can set its gap. The melt's height is fixed by an assumed volume for each oxide, which the added thickness mostly repeats.", "note": "This is one small glass. Its step scatters from glass to glass by 0.6 to 1.2 V, depending on the layer, so only the mean of many is a prediction. A state's shares are as the DFT code divides it among the atoms, and another division would give other shares.", "zero_of_the_shifts": "The blank only adds HfO₂ to HfO₂, which should shift nothing, yet its vacuum step lies 0.26 ± 0.05 V from that of the stack with no layer, for an unknown cause. So the zero of these shifts is unsure by about that much, and those from the blank were mostly more negative than the measured ones.", "threshold_shift_of_all_cells_V": {"mean": -0.517, "standard_error": 0.08, "cells": 126, "mean_from_the_stack_with_no_layer": -0.257}, "r2SCAN": {"vacuum_step_hafnia_less_silica_eV": 0.06, "slab_gap_eV": 3.147, "highest_filled_state_shares": {"O": 0.95, "Si": 0.0, "Hf": 0.05, "Ta": 0.0, "Li": 0.0}, "lowest_empty_state_shares": {"O": 0.37, "Si": 0.01, "Hf": 0.03, "Ta": 0.58, "Li": 0.0}, "threshold_shift_V": -1.682, "largest_force_left_eV_per_angstrom": 2.383, "dopants": {"Li": {"effective_coordination_number": 3.42, "oxygen_bond_angstrom": 1.931, "share_of_its_oxygens_on_Si": 0.57, "share_of_its_oxygens_on_Hf": 0.57}, "Ta": {"effective_coordination_number": 4.93, "oxygen_bond_angstrom": 1.938, "share_of_its_oxygens_on_Si": 0.18, "share_of_its_oxygens_on_Hf": 0.79}}, "Si_O_Si_bridges": 43, "oxygens_on_one_Si": 10, "O_O_bonds": 0}, "structure_from_the_learned_potentials": {"cell_angstrom": [10.5, 10.5, 29.0], "elements": "O Si O Si O O O Si Si Si Si O O O O O O O Si O O O O O O O O Si Si O O O Si Si Si Si O O O O O Si O Si Si O O Si O O O Si Si Si O O Si O O O O O O O O O O Si Si O O Si O O O O Hf O Hf O Hf O O O O O O O Hf O O O O Hf O Hf Hf Hf Hf Hf O O O O O O O O Hf Hf O O O O O O O O Hf Hf O O Hf O Hf O O Hf O Hf O Hf O O Hf O Hf O Hf Hf O Hf O O O O Ta O Li O O O O Ta O O O Ta O Ta O Ta Li Ta O O O O", "tags": "111000110111011110001100110111010010110011110001111000000001000001000001122112111111121221121221221122221211112111222112122222222112112122121122111111111111111111111111", "positions_angstrom": [[7.058, 4.966, 14.002], [9.609, 1.447, 11.092], [6.23, 2.462, 9.786], [8.991, 2.382, 6.37], [5.299, 9.043, 7.269], [9.316, 6.219, 5.284], [8.789, 1.718, 12.47], [7.577, 0.674, 12.943], [4.609, 7.704, 7.852], [1.577, 2.985, 10.838], [5.796, 2.306, 11.362], [1.868, 9.761, 9.735], [9.418, 9.768, 7.631], [7.074, 1.291, 14.324], [6.921, 5.578, 9.64], [1.86, 3.799, 14.926], [4.274, 5.127, 9.672], [3.86, 3.095, 8.157], [1.38, 1.75, 6.728], [6.755, 5.609, 5.276], [1.739, 3.415, 12.429], [4.937, 7.543, 9.472], [10.026, 8.776, 5.282], [5.055, 3.831, 6.017], [6.546, 3.612, 12.018], [8.124, 9.672, 12.86], [8.08, 2.36, 7.723], [5.472, 6.118, 10.135], [9.876, 6.051, 11.577], [9.194, 7.394, 12.201], [10.437, 7.407, 7.481], [10.151, 8.849, 14.359], [5.292, 5.45, 5.95], [2.692, 6.386, 6.3], [2.526, 0.664, 9.347], [8.342, 5.941, 8.909], [5.601, 6.085, 11.803], [9.552, 5.732, 9.999], [0.071, 2.704, 6.642], [8.96, 0.892, 5.665], [1.962, 4.109, 9.757], [8.843, 8.359, 13.488], [10.493, 2.714, 10.668], [0.769, 9.382, 10.836], [9.948, 10.167, 6.133], [8.339, 5.241, 7.468], [8.464, 3.611, 5.45], [7.378, 1.619, 8.976], [8.57, 1.127, 9.932], [0.921, 6.089, 12.202], [4.334, 2.397, 12.009], [4.161, 2.634, 6.635], [5.199, 0.071, 7.784], [8.218, 5.172, 5.85], [0.951, 0.298, 6.13], [2.693, 2.35, 5.963], [10.4, 7.28, 5.85], [2.547, 5.174, 7.394], [3.906, 0.121, 8.762], [10.25, 8.508, 9.943], [8.208, 7.57, 8.75], [5.4, 6.366, 7.316], [3.919, 6.022, 5.266], [6.625, 0.3, 8.491], [1.715, 1.569, 8.292], [0.033, 0.191, 11.394], [4.995, 1.237, 6.658], [9.597, 8.398, 8.481], [3.162, 4.442, 8.721], [3.12, 7.67, 7.194], [1.366, 6.71, 5.449], [5.903, 4.86, 12.873], [9.165, 8.209, 17.301], [1.718, 9.759, 23.729], [1.719, 6.261, 23.734], [9.969, 0.324, 17.71], [9.655, 4.641, 19.52], [1.716, 2.759, 23.73], [4.129, 4.511, 19.662], [8.432, 6.421, 19.506], [9.556, 0.866, 19.507], [0.297, 6.316, 20.043], [9.607, 3.755, 14.72], [5.336, 4.454, 18.015], [7.532, 1.29, 18.994], [4.123, 4.512, 21.72], [0.484, 6.153, 14.661], [9.373, 4.517, 21.719], [2.869, 8.01, 23.305], [7.768, 4.067, 18.941], [5.155, 7.175, 15.937], [9.376, 8.009, 21.72], [5.948, 9.246, 14.629], [2.865, 1.01, 23.302], [6.644, 1.012, 21.917], [0.153, 9.331, 16.485], [0.283, 9.759, 22.2], [5.534, 6.261, 22.204], [3.423, 7.765, 16.61], [9.767, 7.982, 19.283], [9.37, 1.016, 21.717], [1.398, 4.512, 21.915], [9.409, 9.763, 23.668], [9.407, 2.764, 23.67], [7.511, 6.04, 16.736], [9.411, 6.261, 23.676], [3.592, 7.856, 18.576], [5.307, 6.073, 20.068], [6.935, 8.05, 16.099], [6.734, 5.972, 18.629], [6.648, 4.513, 21.914], [8.341, 9.503, 19.738], [5.281, 2.861, 19.984], [5.173, 1.426, 17.49], [4.119, 1.011, 21.72], [6.97, 6.261, 23.733], [4.16, 9.762, 23.678], [5.371, 9.867, 20.005], [2.452, 9.008, 19.593], [8.115, 1.012, 23.302], [0.364, 9.722, 20.12], [4.16, 6.259, 23.673], [8.119, 8.01, 23.304], [1.403, 8.011, 21.914], [2.866, 4.509, 23.304], [6.967, 2.763, 23.731], [6.65, 8.01, 21.916], [5.53, 2.762, 22.204], [6.969, 9.76, 23.73], [5.702, 0.437, 15.519], [1.788, 8.4, 15.5], [5.531, 9.76, 22.205], [1.096, 8.422, 18.148], [2.564, 5.918, 16.578], [0.28, 2.762, 22.201], [2.707, 0.229, 18.74], [8.117, 4.512, 23.303], [1.394, 1.01, 21.913], [7.988, 4.489, 15.654], [0.282, 6.262, 22.204], [10.315, 2.724, 19.951], [3.413, 2.96, 13.72], [4.125, 8.017, 21.723], [4.157, 2.761, 23.672], [2.747, 2.784, 17.212], [3.199, 7.225, 13.708], [0.488, 4.556, 13.732], [6.958, 10.037, 16.87], [8.241, 3.495, 12.919], [2.428, 1.621, 10.642], [6.52, 7.986, 18.257], [6.417, 0.877, 11.825], [2.303, 4.632, 18.937], [6.736, 9.814, 18.828], [10.393, 4.535, 17.565], [4.56, 4.514, 13.695], [4.035, 9.809, 16.46], [1.747, 4.397, 17.143], [3.999, 1.57, 15.012], [1.474, 7.623, 13.711], [7.117, 3.006, 16.529], [3.017, 0.899, 16.989], [4.976, 7.763, 13.907], [6.343, 2.699, 18.294], [7.955, 7.504, 14.491], [1.485, 0.446, 16.138], [1.413, 8.703, 12.126], [9.474, 4.697, 12.381]]}, "structure_after_r2SCAN": {"cell_angstrom": [10.5, 10.5, 29.0], "elements": "O Si O Si O O O Si Si Si Si O O O O O O O Si O O O O O O O O Si Si O O O Si Si Si Si O O O O O Si O Si Si O O Si O O O Si Si Si O O Si O O O O O O O O O O Si Si O O Si O O O O Hf O Hf O Hf O O O O O O O Hf O O O O Hf O Hf Hf Hf Hf Hf O O O O O O O O Hf Hf O O O O O O O O Hf Hf O O Hf O Hf O O Hf O Hf O Hf O O Hf O Hf O Hf Hf O Hf O O O O Ta O Li O O O O Ta O O O Ta O Ta O Ta Li Ta O O O O", "tags": "111000110111011110001100110111010010110011110001111000000001000001000001122112111111121221121221221122221211112111222112122222222112112122121122111111111111111111111111", "positions_angstrom": [[7.228, 4.953, 13.948], [9.573, 1.396, 11.077], [6.242, 2.583, 9.674], [8.991, 2.382, 6.37], [5.299, 9.043, 7.269], [9.316, 6.219, 5.284], [8.668, 1.648, 12.408], [7.377, 0.628, 12.7], [4.609, 7.704, 7.852], [1.548, 2.959, 10.795], [5.735, 2.444, 11.236], [1.865, 9.751, 9.725], [9.418, 9.768, 7.631], [6.753, 1.095, 14.081], [6.924, 5.59, 9.648], [1.805, 3.947, 14.786], [4.274, 5.129, 9.675], [3.86, 3.095, 8.157], [1.38, 1.75, 6.728], [6.755, 5.609, 5.276], [1.682, 3.453, 12.356], [4.932, 7.546, 9.469], [10.026, 8.776, 5.282], [5.055, 3.831, 6.017], [6.569, 3.648, 11.965], [7.885, 9.622, 12.482], [8.08, 2.36, 7.723], [5.475, 6.128, 10.14], [9.784, 5.972, 11.474], [8.919, 7.255, 11.955], [10.437, 7.407, 7.481], [9.89, 8.758, 14.002], [5.292, 5.45, 5.95], [2.692, 6.386, 6.3], [2.522, 0.653, 9.345], [8.342, 5.941, 8.909], [5.618, 6.126, 11.807], [9.608, 5.666, 9.879], [0.071, 2.704, 6.642], [8.96, 0.892, 5.665], [1.945, 4.092, 9.726], [8.557, 8.304, 13.162], [10.478, 2.638, 10.619], [0.779, 9.363, 10.837], [9.948, 10.167, 6.133], [8.339, 5.241, 7.468], [8.464, 3.611, 5.45], [7.367, 1.631, 8.965], [8.553, 1.087, 9.896], [0.773, 6.134, 12.171], [4.282, 2.635, 11.88], [4.161, 2.634, 6.635], [5.199, 0.071, 7.784], [8.218, 5.172, 5.85], [0.951, 0.298, 6.13], [2.693, 2.35, 5.963], [10.4, 7.28, 5.85], [2.547, 5.174, 7.394], [3.906, 0.121, 8.762], [10.261, 8.494, 9.935], [8.208, 7.57, 8.75], [5.4, 6.366, 7.316], [3.919, 6.022, 5.266], [6.625, 0.3, 8.491], [1.715, 1.569, 8.292], [0.015, 0.153, 11.405], [4.995, 1.237, 6.658], [9.597, 8.398, 8.481], [3.162, 4.442, 8.721], [3.12, 7.67, 7.194], [1.366, 6.71, 5.449], [6.03, 4.898, 12.889], [8.599, 8.447, 16.901], [1.049, 9.994, 23.366], [1.05, 6.497, 23.37], [9.534, 0.599, 17.356], [8.964, 4.896, 19.227], [1.047, 2.994, 23.366], [3.542, 4.661, 19.309], [7.692, 6.621, 19.061], [9.006, 1.093, 19.167], [-0.418, 6.537, 19.714], [9.532, 3.626, 14.601], [4.682, 4.57, 17.6], [7.029, 1.613, 18.714], [3.454, 4.747, 21.357], [0.201, 6.122, 14.576], [8.703, 4.752, 21.355], [2.2, 8.245, 22.942], [7.16, 4.293, 18.463], [5.039, 6.976, 16.372], [8.707, 8.244, 21.357], [5.391, 9.044, 14.486], [2.196, 1.245, 22.939], [5.974, 1.247, 21.553], [-0.275, 9.512, 16.345], [-0.386, 9.995, 21.837], [4.864, 6.496, 21.841], [3.166, 7.795, 16.295], [8.972, 8.209, 19.023], [8.7, 1.251, 21.354], [0.729, 4.747, 21.552], [8.74, 9.999, 23.305], [8.738, 2.999, 23.306], [7.365, 6.146, 16.461], [8.742, 6.496, 23.312], [2.944, 7.963, 18.263], [4.709, 6.226, 19.658], [6.75, 8.157, 15.887], [5.941, 6.29, 18.021], [5.978, 4.748, 21.551], [7.732, 9.869, 19.339], [4.715, 3.066, 19.631], [4.869, 1.306, 17.341], [3.45, 1.246, 21.356], [6.301, 6.496, 23.369], [3.491, 9.997, 23.314], [4.744, 10.062, 19.67], [1.84, 9.066, 19.341], [7.445, 1.247, 22.938], [-0.283, 9.97, 19.798], [3.491, 6.494, 23.31], [7.45, 8.246, 22.941], [0.734, 8.246, 21.55], [2.196, 4.744, 22.94], [6.298, 2.998, 23.368], [5.981, 8.245, 21.552], [4.86, 2.998, 21.84], [6.3, 9.995, 23.367], [5.291, 0.336, 15.232], [1.355, 8.488, 15.454], [4.862, 9.995, 21.841], [0.379, 8.551, 17.988], [2.17, 5.995, 16.517], [-0.389, 2.997, 21.837], [2.174, 0.25, 18.404], [7.448, 4.747, 22.94], [0.725, 1.246, 21.55], [8.006, 4.47, 15.792], [-0.387, 6.497, 21.841], [9.678, 2.991, 19.628], [3.374, 3.177, 13.628], [3.456, 8.252, 21.359], [3.488, 2.996, 23.309], [2.26, 2.849, 17.101], [2.974, 7.258, 14.053], [0.333, 4.519, 13.636], [6.657, 10.171, 16.487], [8.208, 3.448, 12.994], [2.425, 1.602, 10.642], [6.07, 8.347, 18.038], [6.258, 0.943, 11.571], [1.622, 4.717, 18.747], [6.054, 10.227, 18.446], [9.801, 4.616, 17.191], [4.653, 4.638, 13.702], [3.62, 9.853, 16.235], [1.261, 4.483, 16.94], [3.704, 1.695, 14.877], [1.198, 7.644, 13.73], [6.653, 3.117, 16.184], [2.583, 0.982, 16.716], [4.774, 7.539, 13.508], [5.825, 2.946, 17.93], [7.548, 7.605, 14.152], [1.113, 0.566, 15.768], [1.442, 8.661, 12.108], [9.418, 4.576, 12.206]]}, "run_times": ["melt and quench of 2 cells with the learned potential PET-MAD, 64 runs (168 atoms): 2,199 to 11,601 s each on 4 vCPUs (AMD EPYC, Intel Xeon).", "r²SCAN relaxation, 127 runs (168 atoms): 124 to 690 s each on 16 vCPUs (AMD EPYC, Intel Xeon).", "HSE06 single point, 4 runs (168 atoms): 436 to 1,161 s each on 16 vCPUs (AMD EPYC, Intel Xeon)."]}